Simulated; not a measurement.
{"formula": "Mg4SnN4", "space_group": "P-1", "property": "electric field gradients and quadrupole couplings", "method": {"name": "r²SCAN", "program": "dft", "known_error": "In our tests on 74 crystals, 83 quadrupole couplings of various elements lay typically 10% from the measured ones, and within 25% four times in five, though small ones can be far off."}, "notes": ["The gradients are for atoms at rest. Vzz is the tensor's principal value of largest size. A coupling is the size of eQVzz/h, for the isotope's tabulated quadrupole moment Q (Stone, IAEA, INDC(NDS)-0833, 2021). A site's number counts its element's sites in the structure's order.", "Spin–orbit coupling is left out, which can move the gradients at and beside Sn. In our tests it moved some heavy elements' by next to nothing, and Bi's in Bi₂Se₃ by over half.", "The remaining notes are on the crystal's structure and ground state.", "The gap in r²SCAN is typically 20 to 30% too narrow, by our tests."], "caution": "Some of these results are doubtful; see the notes after them.", "values": {"sites": {"Mg1": {"Vzz_1e21_V_per_m2": -1.91, "asymmetry": 0.23, "isotope": "25Mg", "quadrupole_coupling_size_MHz": 9.2, "highest_NQR_line_MHz": 2.73}, "Mg2": {"Vzz_1e21_V_per_m2": 1.01, "asymmetry": 0.22, "isotope": "25Mg", "quadrupole_coupling_size_MHz": 4.84, "highest_NQR_line_MHz": 1.44}, "Mg3": {"Vzz_1e21_V_per_m2": -1.1, "asymmetry": 0.83, "isotope": "25Mg", "quadrupole_coupling_size_MHz": 5.3, "highest_NQR_line_MHz": 1.44}, "Mg4": {"Vzz_1e21_V_per_m2": -2.21, "asymmetry": 0.58, "isotope": "25Mg", "quadrupole_coupling_size_MHz": 10.6, "highest_NQR_line_MHz": 3.01}, "Sn": {"Vzz_1e21_V_per_m2": -12.7, "asymmetry": 0.41}, "N1": {"Vzz_1e21_V_per_m2": -2.81, "asymmetry": 0.87, "Vzz_axis": "at 83° to its shortest bond (to Sn)", "isotope": "14N", "quadrupole_coupling_size_MHz": 1.39, "highest_NQR_line_MHz": 1.35}, "N2": {"Vzz_1e21_V_per_m2": 3.27, "asymmetry": 0.91, "Vzz_axis": "towards a neighbouring Mg", "isotope": "14N", "quadrupole_coupling_size_MHz": 1.62, "highest_NQR_line_MHz": 1.58}, "N3": {"Vzz_1e21_V_per_m2": 5.4, "asymmetry": 0.25, "Vzz_axis": "towards a neighbouring Sn", "isotope": "14N", "quadrupole_coupling_size_MHz": 2.67, "highest_NQR_line_MHz": 2.17}, "N4": {"Vzz_1e21_V_per_m2": 4.1, "asymmetry": 0.35, "Vzz_axis": "at 18° to its shortest bond (to Sn)", "isotope": "14N", "quadrupole_coupling_size_MHz": 2.03, "highest_NQR_line_MHz": 1.69}}}, "structure": {"cell": {"a": 5.537, "b": 5.578, "c": 8.358, "alpha": 70.9, "beta": 83.19, "gamma": 68.42}, "sites": [["Mg", "2i", 0.2235, 0.3318, 0.2826], ["Mg", "2i", 0.2361, 0.5594, 0.9271], ["Mg", "2i", 0.2396, 0.989, 0.0808], ["Mg", "2i", 0.2525, 0.7436, 0.5012], ["Sn", "2i", 0.229, 0.1166, 0.7173], ["N", "2i", 0.0024, 0.0922, 0.3038], ["N", "2i", 0.0074, 0.3116, 0.8849], ["N", "2i", 0.3457, 0.3399, 0.5016], ["N", "2i", 0.4973, 0.8, 0.8975]], "relaxed_in": "r²SCAN", "starting_structure": "a calculated one from the Alexandria database"}, "ground_state": {"method": "r²SCAN", "program": "dft", "energy_above_hull_meV_per_atom": 61, "magnetic_order": "none"}, "notes_on_the_results": {"notes": ["By Löwdin's projections, N2's p orbital along the axis of Vzz holds 1.48 electrons, and the two across it 1.70 each on average; N3's p orbital along the axis of Vzz holds 1.39 electrons, and the two across it 1.68 each on average; N4's p orbital along the axis of Vzz holds 1.46 electrons, and the two across it 1.70 each on average. These counts move charge from anions to cations, so they compare only between sites with like neighbours, and to about 0.03 electron. In our tests such counts followed large changes of a gradient, but not always those of about 10%.", "Where the asymmetry is near 1, Vzz's sign and axis say little."]}, "run_times": {"this_property": ["r²SCAN single point with electric field gradients (18 atoms, 196 k-points): 10 s on 16 vCPUs (AMD EPYC).", "r²SCAN single point (18 atoms, 196 k-points): 16 s on 16 vCPUs (AMD EPYC).", "Together these used 6.9 vCPU-minutes."]}}